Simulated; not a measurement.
{"formula": "Pr2Pd2Cd", "space_group": "P4/mbm", "property": "Bader charges", "method": {"name": "r²SCAN, with Bader's analysis of the density", "program": "our DFT code", "known_error": "In our tests on ten compounds of lanthanides with 4f in the core, our DFT code's charge on the lanthanide was 0.03 to 0.08 e higher than VASP's, and no other element's differed by more."}, "notes": ["A Bader charge is not an oxidation state: in a salt it's usually smaller, and in an alloy it also counts how the atoms share the space.", "Our own script averages the atoms' charges, and gives any maximum of the density on a bond between two like atoms of a non-metal or metalloid to those atoms.", "Electrons between the atoms, as in an electride, count as an atom's unless the density has a maximum there.", "The remaining notes are on the crystal's structure and ground state.", "Pr is calculated as trivalent, with its 4f electrons held in the core, so their moment and levels are left out. Its PAW file is pslibrary's, regenerated with an added f projector that was set by agreement with VASP."], "values": {"mean_charges_e": {"Pr": 1.46, "Pd": -1.23, "Cd": -0.47}, "mean_basin_volumes_Å3": {"Pr": 21.4, "Pd": 25.1, "Cd": 27.5}}, "structure": {"cell": {"a": 7.825, "c": 3.936}, "sites": [["Pr", "4g", 0.1749, 0.6749, 0], ["Pd", "4h", 0.3733, 0.8733, 0.5], ["Cd", "2b", 0, 0, 0.5]], "relaxed_in": "r²SCAN", "starting_structure": "a calculated one from the Materials Project"}, "ground_state": {"method": "r²SCAN", "program": "our DFT code", "energy_above_hull_meV_per_atom": 0, "magnetic_order_without_4f_moments": "none"}, "run_times": {"this_property": ["Our DFT code, r²SCAN single point with Bader charges (10 atoms, 400 k-points): 42 s on 4 vCPUs (AMD EPYC)."]}}